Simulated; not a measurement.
{"formula": "Y3Ru2Rh", "space_group": "P4/mmm", "property": "plasma frequency and Fermi velocity", "method": {"name": "r²SCAN", "program": "The DFT code and BoltzTraP2 26.3.1", "known_error": "In our tests on 28 metals, its plasma frequencies missed the measured ones by 13% in the median and were mostly too high, most of all in the magnets Fe and FeSn, at 1.7 and 2.6 times the measured."}, "notes": ["BoltzTraP2 interpolated the bands from 180 irreducible k-points. The sums over the Fermi surface are at 300 K, without spin–orbit coupling. The plasma frequency is Drude's, unscreened. All electrons are taken to have one mean free path λ, which isn't calculated. Correlations that make electrons heavier are left out."], "structure": {"cell": {"a": 3.403, "c": 10.167}, "sites": [["Y", "1a", 0, 0, 0], ["Y", "2g", 0, 0, 0.3304], ["Ru", "2h", 0.5, 0.5, 0.1683], ["Rh", "1d", 0.5, 0.5, 0.5]], "relaxed_in": "r²SCAN", "starting_structure": "a calculated one from the Alexandria database"}, "values": {"plasma_frequency_eV": 5.66, "rms_fermi_velocity_1e5_m_per_s": 6.94, "resistivity_times_mean_free_path_1e-16_ohm_m2": 11.2, "lowest_plasma_frequency_eV": 5.48, "highest_plasma_frequency_eV": 5.75, "resistivity_times_mean_free_path_along_best_axis_1e-16_ohm_m2": 10.4, "resistivity_times_mean_free_path_along_worst_axis_1e-16_ohm_m2": 13.0}, "ground_state": {"method": "r²SCAN", "program": "dft", "energy_above_hull_meV_per_atom": 12, "magnetic_order": "none"}, "notes_on_the_results": {"notes": ["The plasma frequency is 5.75 eV in the ab plane and 5.48 along c, with a root mean square of 5.66. On their own k-mesh, these sums have 0.50 states per eV and atom at the Fermi level.", "The resistivity times λ is 10.4 × 10⁻¹⁶ Ω m² in the ab plane and 13.0 along c, with a harmonic mean of 11.2."]}, "run_times": {"this_property": ["r²SCAN single point with band energies, 2 runs (6 atoms, 384 k-points): 12 s (bands at 72 k-points) and 13 s (bands at 180 k-points) on 4 vCPUs (AMD EPYC).", "r²SCAN single point with band energies (6 atoms, 384 k-points, bands at 320 k-points): 9 s on 16 vCPUs (AMD EPYC).", "BoltzTraP2, band interpolation and Boltzmann transport, 2 runs (6 atoms, 6 bands): 12 s (72 irreducible k-points) and 12 s (180 irreducible k-points) on 4 vCPUs (Intel Xeon).", "Together these used 5.7 vCPU-minutes."]}}